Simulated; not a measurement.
{"formula": "LiMnP2O7", "space_group": "C2", "property": "magnetocrystalline anisotropy and orbital moments", "method": {"name": "r²SCAN with spin–orbit coupling, in the projected form, by second variation", "program": "dft", "known_error": "Our tests hardly cover such a crystal, and so don't give its error. r²SCAN has no unique form for spins that can tilt. On 60 random magnets with small cells, in the DFT code but with older PAW data and coarser k-meshes, the spin–orbit part in its multicollinear form, which we trust less, differed from the projected form's by a median of 21%, and had the other sign for 6. In the projected form, second variation came within 10% of self-consistent runs for 56 of the 58 of those that had both."}, "notes": ["None of the insulators with first-row d³ or high-spin d⁵ ions that we set against measurement had a measured anisotropy over 0.3 meV per magnetic atom. Where the calculated one was larger, PBE and r²SCAN have differed by as much as a factor of two or three.", "The anisotropy is for 0 K, and includes the dipolar energy. We haven't tested the orbital moments against measurements.", "An element's sites are numbered as they come in the structure.", "The remaining notes are on the crystal's structure and ground state.", "In our tests on oxides, the gap in r²SCAN with a U missed measured ones by 0.5 eV on average, and was about as often too wide as too narrow.", "r²SCAN+U can choose the wrong magnetic order, or give one to a crystal that really has none."], "caution": "Some of these results are doubtful; see the notes after them.", "values": {"anisotropy_constant_MJ_per_m3": 0.99, "anisotropy_energy_meV_per_magnetic_atom": 0.72, "easy_axis": "[1 0 −0.83]", "direction_is_clear_of_the_known_error": null, "orbital_moments_μB": {"spins along [1 0 −0.83]": {"Mn": -0.026}, "spins along [102]": {"Mn": -0.004}}}, "structure": {"cell": {"a": 6.713, "b": 8.026, "c": 4.542, "beta": 107.37}, "sites": [["Li", "2a", 0, 0, 0], ["Mn", "2a", 0, 0.3771, 0], ["P", "4c", 0.1994, 0.7128, 0.4083], ["O", "2b", 0, 0.7751, 0.5], ["O", "4c", 0.1251, 0.1981, 0.284], ["O", "4c", 0.1623, 0.5395, 0.2693], ["O", "4c", 0.2315, 0.8438, 0.1901]], "relaxed_in": "r²SCAN+U (U = 1.7 eV on Mn)", "starting_structure": "a calculated one from the Materials Project"}, "ground_state": {"method": "r²SCAN+U", "program": "dft", "energy_above_hull_meV_per_atom": 0, "magnetic_order": "antiferromagnetic"}, "notes_on_the_results": {"notes": ["In the calculated order, spins are opposed in all of the Mn–Mn pairs at 4.54 Å and in all at 5.23 Å. The real crystal's pattern can be another.", "These values may be far off, even in sign, since it is an insulator whose Mn has 4 of one spin's d orbitals, and none of the other's, over 80% full.", "Spin–orbit coupling is added to the collinear state by second variation. In r²SCAN the spin moments within atomic spheres are Mn ±3.28, O4 ±0.03 μB. This calculation leaves out the U, so its moments and gap differ from the ground state's. Without spin–orbit coupling, and on a rough k-mesh, the gap is about 1.0 eV.", "The easiest direction comes out as [1 0 −0.83]. Spins along [102] cost 0.72 meV per magnetic atom more, and along b, the hardest, 0.72. The barrier between the first two is K = 0.99 MJ/m³.", "In meV per magnetic atom, the energy along [102] less that along [1 0 −0.83] is made of +0.72 from spin–orbit coupling in second variation and +0.00 from the dipolar fields between the atoms (without a sample's shape). Half the change in each element's spin–orbit energy is Li +0.00, Mn +0.74, P +0.00, O −0.01. That splits what two elements cause together equally between them, and would add up to the first part if second order were exact.", "Orbital moments are means over a site's atoms, projected on orthogonalised (Löwdin) atomic orbitals, in second variation, and positive where parallel to the atom's spin.", "The dipolar part is summed over the spin density of the run without spin–orbit coupling. It leaves out each atom's field on itself, taking an atom to be all the points that lie nearest to it. With touching spheres as the atoms, it would be +0.02 meV per magnetic atom, in place of +0.00.", "In its projected form, r²SCAN sees the spin density only along the direction that is being tested, so a tilt of the spins away from that direction has no exchange field.", "The finest k-mesh has 480 points, with a smearing of 0.05 eV. The directions are compared by their free energies at that smearing. The PAW data and the cutoff, of 594 eV, are the defaults of the DFT code."]}, "run_times": {"this_property": ["r²SCAN single point, 2 runs (22 atoms, spin-polarised): 19 s (45 k-points) and 20 s (60 k-points) on 4 vCPUs (Intel Xeon).", "NumPy and SciPy, dipolar sum over the spin density: 12 s on 4 vCPUs (Intel Xeon).", "r²SCAN single point with force-theorem magnetic anisotropy, continued from the converged state (22 atoms, 60 k-points, 480-point k-mesh for the non-self-consistent bands, spin-polarised): 4.1 min on 4 vCPUs (Intel Xeon).", "Together these used 20 vCPU-minutes."]}}